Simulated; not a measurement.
{"formula": "Mg4Pd2Ag3", "space_group": "P-3m1", "property": "electric field gradients and quadrupole couplings", "method": {"name": "r²SCAN", "program": "our DFT code", "known_error": "In our tests on 74 crystals, 83 quadrupole couplings of various elements lay typically 10% from the measured ones, and within 25% four times in five, though small ones can be far off."}, "notes": ["The gradients are for atoms at rest. Vzz is the tensor's principal value of largest size. A coupling is the size of eQVzz/h, for the isotope's tabulated quadrupole moment Q (Stone, IAEA, INDC(NDS)-0833, 2021). A site's number counts its element's sites in the structure's order.", "The gradient at Pd is what is left of large parts that cancel. In our repeats of gradients over 0.3 × 10²¹ V/m² that passed our other checks, our DFT code's and VASP's sizes differed by over a quarter at 3 of 36 sites of Pd and 12 of 55 of Pt."], "caution": "Some of these results are doubtful; see the notes after them.", "values": {"sites": {"Mg1": {"Vzz_1e21_V_per_m2": 0.56, "asymmetry": 0.0, "Vzz_axis": "along c (along its bonds to Ag and Mg)", "isotope": "25Mg", "quadrupole_coupling_size_MHz": 2.69, "highest_NQR_line_MHz": 0.806}, "Mg2": {"Vzz_1e21_V_per_m2": 0.06, "asymmetry": 0.0, "Vzz_axis": "along c (along its bonds to Ag and Pd)", "isotope": "25Mg", "quadrupole_coupling_size_MHz": 0.287, "highest_NQR_line_MHz": 0.086}, "Pd": {"Vzz_1e21_V_per_m2": -3.25, "asymmetry": 0.0, "isotope": "105Pd", "quadrupole_coupling_size_MHz": 51.9, "highest_NQR_line_MHz": 15.6}, "Ag1": {"Vzz_1e21_V_per_m2": null}, "Ag2": {"Vzz_1e21_V_per_m2": -1.71, "asymmetry": 0.0}}}, "structure": {"cell": {"a": 4.529, "c": 8.568}, "sites": [["Mg", "2c", 0, 0, 0.3229], ["Mg", "2d", "1/3", "2/3", 0.1103], ["Pd", "2d", "1/3", "2/3", 0.7829], ["Ag", "1a", 0, 0, 0], ["Ag", "2d", "1/3", "2/3", 0.4435]], "relaxed_in": "r²SCAN", "starting_structure": "a calculated one from the Alexandria database"}, "ground_state": {"method": "r²SCAN", "program": "our DFT code", "energy_above_hull_meV_per_atom": 38, "magnetic_order": "none"}, "notes_on_the_results": {"notes": ["In 10²¹ V/m², Vzz comes out as −0.27 (asymmetry 0.00) at Ag1. That isn't given as a value, since it changes much with the k-points.", "At Mg2, a coarser mesh of k-points changes the gradient by 34%.", "At Pd and Ag2, a coarser mesh of k-points may change the gradient by up to a quarter, or by 0.04 × 10²¹ V/m² where it is small."]}, "run_times": {"this_property": ["Our DFT code, r²SCAN single point with electric field gradients, 2 runs (9 atoms): 10 s (1,536 k-points) and 16 s (3,087 k-points) on 16 vCPUs (AMD EPYC)."]}}